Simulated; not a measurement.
{"formula": "Mn5Co", "space_group": "Cmmm", "property": "electric field gradients and quadrupole couplings", "method": {"name": "r²SCAN", "program": "dft", "known_error": "In our tests on 74 crystals, none a known magnet or with a U, 83 quadrupole couplings lay typically 10% from the measured ones, but small ones can be far off, and in four salts with nearly degenerate d orbitals Fe's Mössbauer splittings were mostly 1.6 to 3 times too large."}, "notes": ["The gradients are for atoms at rest. Vzz is the tensor's principal value of largest size. A coupling is the size of eQVzz/h, for the isotope's tabulated quadrupole moment Q (Stone, IAEA, INDC(NDS)-0833, 2021). A site's number counts its element's sites in the structure's order.", "The gradients are those of the magnetic state, whose order, uneven filling of the orbitals or slight distortion can give a site a gradient or an asymmetry that the structure's symmetry forbids. Where it makes a site's atoms differ, the largest is given. An NQR line leaves out the hyperfine field of that order, which would split it.", "The remaining notes are on the crystal's structure and ground state.", "r²SCAN puts the magnetic metals Cr, Fe and Co too low in energy beside many of their compounds, so one that has been made can seem unstable, most of all where that element is among its competing phases.", "r²SCAN can give a metal moments that are too large, or that the real one lacks, and can choose the wrong order.", "r²SCAN's large moments on Mn made several metals' volumes over 5% too large in our tests."], "caution": "Some of these results are doubtful; see the notes after them.", "values": {"sites": {"Mn1": {"Vzz_1e21_V_per_m2": -0.45, "asymmetry": 0.44, "isotope": "55Mn", "quadrupole_coupling_size_MHz": 3.57, "highest_NQR_line_MHz": 1.03}, "Mn2": {"Vzz_1e21_V_per_m2": 1.24, "asymmetry": 0.81, "isotope": "55Mn", "quadrupole_coupling_size_MHz": 9.9, "highest_NQR_line_MHz": 2.7}, "Mn3": {"Vzz_1e21_V_per_m2": 1.1, "asymmetry": 0.78, "isotope": "55Mn", "quadrupole_coupling_size_MHz": 8.81, "highest_NQR_line_MHz": 2.42}, "Co": {"Vzz_1e21_V_per_m2": 0.53, "asymmetry": 0.84, "Vzz_axis": "along a", "isotope": "59Co", "quadrupole_coupling_size_MHz": 5.43, "highest_NQR_line_MHz": 1.08}}}, "structure": {"cell": {"a": 4.245, "b": 9.044, "c": 4.243}, "sites": [["Mn", "2a", 0, 0, 0], ["Mn", "4i", 0, 0.3375, 0], ["Mn", "4j", 0, 0.1667, 0.5], ["Co", "2c", 0.5, 0, 0.5]], "relaxed_in": "r²SCAN", "starting_structure": "a calculated one from the Alexandria database"}, "ground_state": {"method": "r²SCAN", "program": "dft", "energy_above_hull_meV_per_atom": 52, "magnetic_order": "antiferromagnetic"}, "notes_on_the_results": {"notes": ["At Co, a coarser mesh of k-points changes the gradient by 12%.", "By Löwdin's projections, Co's d orbitals hold 7.83 electrons, and dxy + dx²−y² − (dxz + dyz)/2 − dz² is +0.02, with z along the axis of Vzz. These counts move charge from anions to cations, so they compare only between sites with like neighbours, and to about 0.03 electron. A positive imbalance makes Vzz more positive, but uneven p orbitals, which aren't counted, often outweigh it.", "At Mn1, Mn2 and Mn3, a coarser mesh of k-points may change the gradient by up to a quarter, or by 0.04 × 10²¹ V/m² where it is small.", "Where the asymmetry is near 1, Vzz's sign and axis say little.", "The remaining notes are on the crystal's structure and ground state.", "The crystal's relaxation began in space group P-62m with 6 atoms in the primitive cell, and didn't keep that symmetry."]}, "run_times": {"this_property": ["r²SCAN single point with electric field gradients, 2 runs (12 atoms, spin-polarised): 48 s (512 k-points) and 49 s (1,100 k-points) on 16 vCPUs.", "r²SCAN single point (12 atoms, 512 k-points, spin-polarised): 32 s on 16 vCPUs (AMD EPYC).", "Together these used 34 vCPU-minutes."]}}